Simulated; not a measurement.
{"formula": "IrPt3Si4", "space_group": "Pm", "property": "surface energy and work function", "of": {"face": "(0 0 1)", "terminations": ["Si, with Pt at 0.69 Å, Pt at 1.35 Å, Si at 2.06 Å, Si at 3.03 Å and Pt at 3.69 Å beneath it as cut", "Si, with Ir at 0.65 Å beneath it as cut"]}, "method": {"name": "r²SCAN on a slab", "program": "dft", "known_error": "In our r²SCAN tests, work functions were 0.2 eV too low on average and up to 0.7 (37 faces of 16 crystals), and five elements' mean surface energies within 21% of measurement; compounds' are untested."}, "notes": ["The surface stress is rough: in our test on one face of a metal, it went from 0.8 to 1.9 N/m with the mesh and the thickness.", "The cut breaks 15.2 Pt–Si (2.39 to 2.57 Å), 10.1 Ir–Pt (2.95 Å) and 5.1 Ir–Si (2.40 Å) bonds per nm², for the two new faces together.", "The slab's two sides differ, so its energy and stress are their means, and any pair of numbers is in the order of the terminations.", "The slab is bare and stoichiometric. A learned potential (PET-OMat) chose its cut and starting positions, from which r²SCAN relaxed it, with its middle held. A reconstruction may have been missed, and no other thickness was tried.", "The values leave out spin–orbit coupling."], "structure": {"cell": {"a": 5.508, "b": 3.592, "c": 5.987, "beta": 90.37}, "sites": [["Ir", "1a", 0, 0, 0], ["Pt", "1a", 0.4996, 0, 0.1073], ["Pt", "1b", 0.4899, 0.5, 0.4989], ["Pt", "1b", 0.9918, 0.5, 0.6089], ["Si", "1a", 0.3135, 0, 0.7239], ["Si", "1a", 0.8245, 0, 0.3797], ["Si", "1b", 0.1668, 0.5, 0.2174], ["Si", "1b", 0.6853, 0.5, 0.8905]], "relaxed_in": "r²SCAN", "starting_structure": "a guess, made by putting other elements into another crystal's structure, and relaxing or resizing it with learned potentials", "slab": {"atoms": 48, "thickness_A": 18.0, "surface_cell": {"a": 5.51, "b": 7.18, "gamma": 90.0}}}, "values": {"mean_surface_energy_J_per_m2": 1.7, "work_function_eV": [4.96, 4.64], "mean_tensile_surface_stress_averaged_over_directions_N_per_m": 2.1, "outer_atoms_move_out_from_slab_middle_A": [{"Si": 0.01}, {"Si": {"least": -0.24, "greatest": -0.07}}]}, "ground_state": {"method": "r²SCAN", "program": "dft", "energy_above_hull_meV_per_atom": 0, "magnetic_order": "none"}, "notes_on_the_results": {"notes": ["Relaxing forms new Si–Si bonds of 2.60 Å, and doubles the face's cell.", "Another cut of this face gives 1.82 J/m², as the mean of its two sides."]}, "run_times": {"this_property": ["The learned potential PET-OMat, first guess at the structure, which DFT may not use (8 atoms): 11 s on 4 vCPUs (AMD EPYC).", "The learned potential PET-OMat, screening and relaxations of candidate slabs, 3 runs (at most 112 atoms): from 37 s (1 face) to 3.0 min (14 faces) on 16 vCPUs, summing to 4.7 min.", "r²SCAN relaxation in a fixed cell, 5 runs (cell with vacuum): from 56 s (24 atoms, 77 k-points, 6 steps) to 3.5 min (48 atoms, 42 k-points, 8 steps) on 16 vCPUs (Intel Xeon), summing to 8.9 min.", "r²SCAN single point, 9 runs: from 26 s (8 atoms, 1,920 k-points) to 1.9 min (48 atoms, 80 k-points, cell with vacuum) on 16 vCPUs, summing to 9.2 min.", "Together these used 6.1 vCPU-hours.", "These runs were for 5 cuts of its faces together."]}}